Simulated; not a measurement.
{"formula": "CuZr6N4", "space_group": "Cmcm", "property": "optical response and colour of a metal", "method": {"name": "r²SCAN", "program": "dft", "known_error": "In our tests on 21 metals, its reflectance near 633 nm missed the measured one by 4 percentage points in the median, but by 19 to 28 in copper, TiN and AuAl₂, and in an earlier test by 38 in VN."}, "notes": ["The spectrum is that of independent particles, without local fields or spin–orbit coupling. The free electrons' damping isn't calculated, but taken as 0.1 eV. The transitions between bands are smeared by 0.1 eV, and their lifetimes, which would smooth peaks and dips, are left out.", "A reflectance is a flat surface's at normal incidence, and the colour is that of its mirror reflection in daylight. They and ε are means over polarisations. The film is free-standing and has that mean ε, and the sunlight is AM1.5G. The sphere is far smaller than the wavelength, and a value for a range is a mean over photon energy.", "The lowest plasmon is taken as the first energy at which ε₁ rises through zero with an ε₂ under 2, or under 5 if that zero is sharp. The strongest peak of energy loss can lie far higher. Over 8 eV ε₁ often grazes zero, so the plasmon can be many eV wide, and another zero could have counted. Its energy hasn't been tested against measurement."], "values": {"unscreened_plasma_energy_of_free_electrons_eV": 2.9, "least_unscreened_plasma_energy_over_polarisations_eV": 2.67, "polarisation_of_plasmon_and_onset": "along a", "lowest_plasmon_eV": 15.7, "interband_onset_eV": null, "reflectance_percent": {"450 nm": 48, "550 nm": 55, "633 nm": 58, "650 nm": 58}, "permittivity_at_633_nm": {"ε1": -4.3, "ε2": 18}, "interband_ε2": {"0.5 eV": 68, "0.75 eV": 45, "1 eV": 34, "1.25 eV": 29, "1.5 eV": 27, "2 eV": 17, "3 eV": 8.9, "5 eV": 7.1}, "plasmonic_quality_−ε1/ε2_at_633_nm": 0.24, "colour_CIELAB": {"L*": 79, "a*": -1, "b*": 6, "C*": 6}, "sunlight_absorbed_by_an_opaque_piece_percent": 42, "daylight_through_a_10_nm_film_percent": 28, "width_of_hyperbolic_range_eV": 0.0, "absorption_of_a_small_sphere_in_water_um2_per_um3": {"400 to 700 nm": 22, "700 to 1350 nm": 5.1}, "mean_interband_ε2_from_800_to_2500_nm": 37}, "structure": {"cell": {"a": 3.303, "b": 10.992, "c": 17.091}, "sites": [["Cu", "4c", 0, 0.1553, 0.25], ["Zr", "4a", 0, 0, 0], ["Zr", "4c", 0, 0.8432, 0.25], ["Zr", "8f", 0, 0.2756, 0.0794], ["Zr", "8f", 0, 0.4632, 0.6523], ["N", "8f", 0, 0.0946, 0.6212], ["N", "8f", 0, 0.3626, 0.5396]], "relaxed_in": "r²SCAN", "starting_structure": "a calculated one from the Alexandria database"}, "ground_state": {"method": "r²SCAN", "program": "dft", "energy_above_hull_meV_per_atom": 5, "magnetic_order": "none"}, "notes_on_the_results": {"notes": ["The free electrons' plasma energy is 2.90 eV (3.0 along a, 3.0 along b and 2.7 along c). The plasmon is given for light polarised along a, where the crystal conducts best. That polarisation's ε₁ first rises through zero at 3.36 eV, but with an ε₂ of 5.3 that is too damped to count as a plasmon. The lowest zero that is sharp, or has little loss, is the plasmon at 15.70 eV.", "For light polarised along a, the ε₂ of the transitions between bands is already over 1 at 0.3 eV, the lowest energy that is looked at, so no onset is given. A clear window, in which it stays under 1 just above the plasmon, is looked for only where the plasmon lies under 5 eV.", "At 633 nm, depending on the polarisation, it reflects 60% along a, 57% along b and 56% along c, a contrast of 4 points.", "The absorption of a small sphere of it in water has no strong, clear peak between 0.5 and 5 eV, but rises to 46 μm² per μm³ by 5 eV. The sphere's plasmon needs ε₁ near −3.5 and a small ε₂.", "From 0.82 eV to 1.63 eV, ε₁ is negative for one polarisation and positive for another, and that is the widest of several such stretches. But to count as hyperbolic it has to be larger in size than ε₂ in both, and no such range is 0.05 eV wide. Within that stretch it comes nearest at 1.12 eV, where ε is −11 + 34i along a, −2.9 + 31i along b and 6.4 + 29i along c."]}, "run_times": {"this_property": ["r²SCAN single point with independent-particle optics (22 atoms, 216 k-points, 108-point k-mesh for the optics, 268 bands, k·p interpolation between the k-points): 88 s on 16 vCPUs (AMD EPYC)."]}}